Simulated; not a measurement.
{"formula": "Ba5SnCl5", "space_group": "C2/m", "property": "optical response and colour of a metal", "method": {"name": "r²SCAN+rVV10", "program": "dft", "known_error": "In our tests on 21 metals, its reflectance near 633 nm missed the measured one by 4 percentage points in the median, but by 19 to 28 in copper, TiN and AuAl₂, and in an earlier test by 38 in VN."}, "notes": ["The spectrum is that of independent particles, without local fields or spin–orbit coupling. The free electrons' damping isn't calculated, but taken as 0.1 eV. The transitions between bands are smeared by 0.1 eV, and their lifetimes, which would smooth peaks and dips, are left out.", "A reflectance is a flat surface's at normal incidence, and the colour is that of its mirror reflection in daylight. They and ε are means over polarisations. The film is free-standing and has that mean ε, and the sunlight is AM1.5G. The sphere is far smaller than the wavelength, and a value for a range is a mean over photon energy.", "The lowest plasmon is taken as the first energy at which ε₁ rises through zero with an ε₂ under 2, or under 5 if that zero is sharp."], "structure": {"cell": {"a": 14.408, "b": 6.519, "c": 9.273, "beta": 108.41}, "sites": [["Ba", "2a", 0, 0, 0], ["Ba", "4i", 0.3318, 0, 0.1706], ["Ba", "4i", 0.3359, 0, 0.6621], ["Sn", "2b", 0, 0.5, 0], ["Cl", "2d", 0, 0.5, 0.5], ["Cl", "4i", 0.1729, 0, 0.8343], ["Cl", "4i", 0.1672, 0, 0.3395]], "relaxed_in": "r²SCAN+rVV10", "starting_structure": "a guess, made by putting other elements into a known structure and scaling its cell"}, "values": {"unscreened_plasma_energy_of_free_electrons_eV": 2.03, "least_unscreened_plasma_energy_over_polarisations_eV": 1.73, "polarisation_of_plasmon_and_onset": "in the direction in which the crystal conducts best", "lowest_plasmon_eV": null, "interband_onset_eV": null, "reflectance_percent": {"450 nm": 14, "550 nm": 17, "633 nm": 19, "650 nm": 19}, "permittivity_at_633_nm": {"ε1": 2.5, "ε2": 3.8}, "interband_ε2": {"0.5 eV": 6.7, "0.75 eV": 2.9, "1 eV": 2.3, "1.25 eV": 3.4, "1.5 eV": 4.2, "2 eV": 3.7, "3 eV": 2.5, "5 eV": 1.6}, "colour_CIELAB": {"L*": 49, "a*": 0, "b*": 7, "C*": 7}, "sunlight_absorbed_by_an_opaque_piece_percent": 78, "daylight_through_a_10_nm_film_percent": 70, "width_of_hyperbolic_range_eV": 0.0, "absorption_of_a_small_sphere_in_water_um2_per_um3": {"400 to 700 nm": 18, "700 to 1350 nm": 10}, "mean_interband_ε2_from_800_to_2500_nm": 3.5}, "ground_state": {"method": "r²SCAN+rVV10", "program": "dft", "energy_above_hull_meV_per_atom": 123, "magnetic_order": "none"}, "notes_on_the_results": {"notes": ["The free electrons' plasma energy is 2.03 eV (2.3 along b, 2.0 nearly perpendicular to the ab plane and 1.7 at 8° from a). The plasmon is given for light polarised in the direction in which the crystal conducts best. That polarisation's ε₁ first rises through zero at 0.84 eV, but with an ε₂ of 2.4 that is too damped to count as a plasmon. With such a loss a zero counts only if its width is under a fifth of its energy, and this one's width is 0.26 eV, which depends on the assumed damping. That polarisation has no plasmon up to 17 eV.", "Up to 8 eV, the mean ε₂ of the transitions between bands has a local peak of 4.2 at 1.5 eV. For light polarised in the direction in which the crystal conducts best, the ε₂ of the transitions between bands is already over 1 at 0.3 eV, the lowest energy that is looked at, so no onset is given. But it falls under 1 higher up. Counting only energies below 5 eV, it stays there longest from 0.39 eV, and that stretch ends at 0.73 eV.", "Between 0.5 and 5 eV, a small sphere of it in water absorbs with its most prominent peak at 0.72 eV, where its cross-section for each volume is 20 μm² per μm³ and ε is −2.8 + 2.3i for the polarisation that absorbs most. The sphere's plasmon needs ε₁ near −3.5 and a small ε₂.", "From 0.84 eV to 0.96 eV, ε₁ is negative for one polarisation and positive for another. But to count as hyperbolic it has to be larger in size than ε₂ in both, and no such range is 0.05 eV wide. Within that stretch it comes nearest at 0.89 eV, where ε is −0.96 + 3.2i at 32° from c and 0.86 + 2.6i along b."]}, "run_times": {"this_property": ["r²SCAN+rVV10 single point with independent-particle optics (11 atoms, 180 k-points, 90-point k-mesh for the optics, 185 bands, k·p interpolation between the k-points): 58 s on 16 vCPUs (Intel Xeon)."]}}